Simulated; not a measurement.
{"formula": "TiN", "space_group": "Fm-3m", "property": "relaxed structure and ground state", "method": {"name": "OFR2", "program": "VASP 6.6.1", "in_general": "The crystal is relaxed with density functional theory in VASP, a plane-wave PAW code, using OFR2, a meta-GGA functional that takes the density's Laplacian in place of the orbitals' kinetic energy, with spin. DFT starts from a learned potential's guess (PET-MAD or PET-OMat) where that lies near the starting structure, and from the starting structure too where the guess goes far. A few collinear magnetic orders are tried wherever a moment survives, and the relaxation keeps the starting symmetry unless such an order lowers it. All this is at 0 K, for perfectly ordered crystals, without zero-point energy, spin–orbit coupling, a Hubbard U or long-range dispersion forces. VASP gives the energies, forces and stresses, and our own optimiser moves the atoms and the cell, with the stress corrected for the finite cutoff. In our tests 14 of 17 magnets with up to four atoms gave a result, for 4 to 38 core-hours each, and most larger ones hadn't after three hours on 16 CPUs. Its stress missed its energy's slope by enough to move the volumes of elemental H, Mn and Fe by 4 to 5%, and its forces on Zr were noisy by up to 0.08 eV/Å. Two elements that it doesn't take here converged in it to energies that seem too low by over 0.1 eV per atom, and a compound could do the same.", "caveats": ["In our tests this functional took one or more elements, which it isn't run on, to energies that seem too low by over 0.1 eV per atom. A compound could do the same."]}, "values": {"volume_Å3_per_atom": 9.38, "density_g_per_cm3": 5.48, "formation_energy_eV_per_atom": -1.945, "band_gap_eV": 0.0, "magnetic_order": "none"}, "structure": {"cell": {"a": 4.218}, "sites": [["Ti", "4a", 0, 0, 0], ["N", "4b", 0.5, 0.5, 0.5]], "relaxed_in": "OFR2", "starting_structure": "a measured one from the Crystallography Open Database", "before_relaxation": {"space_group": "Fm-3m", "cell": {"a": 4.238}, "sites": [["Ti", "4a", 0, 0, 0], ["N", "4b", 0.5, 0.5, 0.5]]}}, "measured": ["Measured at an unlisted temperature: a = 4.238 Å (Acta Chemica Scandinavica, 1954; COD 1100036). The relaxed volume is 1.4% smaller."], "notes_on_the_results": {"notes": ["Relaxed TiN: space group Fm-3m, 2 atoms in the primitive cell, 9.38 Å³ per atom, 5.48 g/cm³", "Neighbours: Ti has 6 N at 2.11 Å and 12 Ti at 2.98 Å [TiN₆ octahedron]. N has 6 Ti at 2.11 Å.", "Formation energy: −1.945 eV per atom, from hcp Ti (space group P6_3/mmc) and N₂ molecules.", "Magnetism: no moments. No lower state came from starting with parallel spins.", "Band gap (OFR2): none, so it is a metal. The density of states at the Fermi level, averaged over about 0.1 eV, is 0.41 per eV per atom."]}, "run_times": {"this_calculation": ["VASP, OFR2 single point, 3 runs (2 atoms, light settings): from 14 s (6×6×6 k-mesh, spin-polarised) to 21 s (13×13×13 k-mesh, spin-polarised) on 4 vCPUs (AMD EPYC), summing to 54 s.", "The learned potential PET-OMat, finite-difference Hessian to precondition DFT's relaxation, 2 runs (2 atoms): 7 to 9 s each on 4 vCPUs (Intel Xeon).", "VASP, OFR2 relaxation, 2 runs (2 atoms, 3 steps): 48 s (13×13×13 k-mesh) and 72 s (18×18×18 k-mesh) on 4 vCPUs (AMD EPYC).", "VASP, OFR2 single point with band energies (2 atoms, 13×13×13 k-mesh, bands at 199 k-points): 50 s on 4 vCPUs (AMD EPYC).", "Together these used 16 vCPU-minutes."]}}